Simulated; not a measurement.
{"formula": "CsRb3Mg2Pb2", "space_group": "Pm", "property": "refractive index and optical absorption", "method": {"name": "r²SCAN with spin–orbit coupling, by independent particles, with the shift that would give HSE06's gap without the coupling, and without excitons, local fields or phonons", "program": "dft", "known_error": "In our tests it missed 15 measured gaps of compounds of Tl, Pb or Bi by 0.4 eV on average, mostly too low, and eight refractive indices were 4% too high."}, "notes": ["Each transition is smeared by 0.1 eV, which limits how well an onset is placed.", "The remaining notes are on the crystal's structure and ground state.", "The ground state's two gaps alone don't show whether spin–orbit coupling has inverted the bands.", "Without spin–orbit coupling, the gap in r²SCAN of a compound of Pb, Bi or Po can be far wider than the real one, as it is in PbTe and Bi₂Te₃."], "caution": "Some of these results are doubtful; see the notes after them.", "structure": {"cell": {"a": 7.346, "b": 6.807, "c": 7.539, "beta": 104.95}, "sites": [["Cs", "1a", 0, 0, 0], ["Rb", "1a", 0.3431, 0, 0.6662], ["Rb", "1b", 0.0752, 0.5, 0.3847], ["Rb", "1b", 0.7312, 0.5, 0.7202], ["Mg", "2c", 0.5408, 0.25, 0.1947], ["Pb", "1a", 0.7812, 0, 0.4529], ["Pb", "1b", 0.2948, 0.5, 0.9408]], "relaxed_in": "r²SCAN", "starting_structure": "a calculated one from the Open Quantum Materials Database"}, "values": {"refractive_index_at_long_wavelengths": 3.65, "electronic_permittivity": 13.3, "refractive_index_at_589_nm": 2.6, "refractive_index_at_589_nm_by_polarisation": {"at 52° from a": 2.71, "along b": 2.98, "at 37° from c": 2.15}, "birefringence_at_long_wavelengths": 0.736, "birefringence_at_589_nm": 0.83, "abbe_number": null, "onset_of_direct_absorption_at_1_per_μm_eV": 0.49, "onset_above_band_gap_eV": 0.41, "onset_of_direct_absorption_at_10_per_μm_eV": 1.14, "direct_absorption_at_589_nm_per_μm": 57, "efficiency_of_an_ideal_solar_cell_0.5_μm_thick_by_direct_absorption_percent": 0.1}, "ground_state": {"method": "r²SCAN", "program": "dft", "energy_above_hull_meV_per_atom": 3, "magnetic_order": "none"}, "notes_on_the_results": {"notes": ["Every transition is moved up by 0.02 eV, which without the coupling would make the least direct gap 0.34 eV, as in HSE06. The coupling narrows r²SCAN's least direct gap by 0.01 eV, to 0.32 eV, which the shift makes 0.34 eV. It narrows r²SCAN's band gap by 0.06 eV, and the same change turns the 0.14 eV in HSE06 into 0.08 eV.", "Some polarisation reaches 1 per μm at 0.42 eV, and at 0.54 eV all of them do, a spread of 0.12 eV. The first polarisation lies along b and the last at 40° from c, 90° apart.", "Up to 7 eV, the mean ε₂, smoothed by 0.1 eV, has a peak of 18 at 1.8 eV.", "Light of 589 nm lies above the direct gap, so the index there is the real part of a complex one, which we haven't tested and which can change fast with the wavelength. The mean index doesn't rise from 656 nm to 486, where it is 3.28 and 1.69, so it has no Abbe number.", "Sunlight (AM1.5G) offers 69.0 mA/cm² above the band gap of 0.08 eV, of which a film 500 nm thick on a mirror, with no reflection at its front, absorbs 66.0 by direct transitions. With only the radiative loss of a perfect absorber with that gap, a film's efficiency would be 0.1%.", "Without the coupling, by the same functional and shift, absorption would reach 1 per μm at 0.65 eV, which is 0.51 eV above its band gap of 0.14 eV; the spread between polarisations would be 0.28 eV; at 589 nm the absorption would be 71 per μm and the index 2.50; a film's efficiency would be 0.4%.", "The coupling could be strong enough here to have inverted the bands, which this crystal's symmetry wouldn't show. If it has, this isn't an ordinary insulator's spectrum.", "The onsets share the error of HSE06's gap. In our tests on 27 semiconductors to which it gave under 1 eV, HSE06 missed the measured gap by 0.2 eV on average."]}, "run_times": {"this_property": ["r²SCAN single point, 2 runs (8 atoms): 12 s (120 k-points) and 14 s (24 k-points) on 4 vCPUs.", "HSE06 single point with band energies, 3 runs (8 atoms, 40 k-points): from 18 s (bands at 4 k-points) to 61 s (bands at 5 k-points) on 16 vCPUs (AMD EPYC), summing to 1.8 min.", "r²SCAN+SOC single point with band energies (8 atoms, 40 k-points, with a search for the band edges over many further k-points): 16 s on 16 vCPUs (AMD EPYC).", "r²SCAN+SOC ground state and band symmetries (8 atoms, 4×4×4 k-mesh): 43 s on 16 vCPUs (AMD EPYC).", "r²SCAN+SOC single point with independent-particle optics (8 atoms, 120 k-points, 960-point k-mesh for the optics, 204 bands): 8.8 min on 16 vCPUs (Intel Xeon).", "r²SCAN single point with independent-particle optics (8 atoms, 120 k-points, 960-point k-mesh for the optics, 102 bands): 91 s on 16 vCPUs (Intel Xeon).", "r²SCAN single point with independent-particle optics (8 atoms, 90 k-points, 102 bands, k·p interpolation between the k-points): 95 s on 4 vCPUs (AMD EPYC).", "Together these used 3.6 vCPU-hours."]}}